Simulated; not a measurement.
{"formula": "Rh2Ir", "space_group": "I4/mmm", "property": "relaxed structure and formation energy", "method": {"name": "r²SCAN", "program": "dft", "known_error": "On alloys and other crystals with few anions or none in our tests, it missed measured formation enthalpies by 0.05 eV per atom and volumes by 1.5% on average. Its competing phases and elements may have used any of our builds. Put on one zero, their energies agreed within 0.13 meV per atom in nine of ten, but about one magnetic run in fifty ended in another state."}, "notes": ["A learned potential took the relaxation's first steps, and DFT finished it. No distortion of lower symmetry was looked for, except any that an order of spins or orbitals brings, so the crystal may be unstable against one.", "The values with spin–orbit coupling rest on a further run, with no atom moved. All the others leave it out.", "The hull is built from a list of measured and predicted phases of these elements, in the same method. Most of those were relaxed by a learned potential and then loosely by DFT, which in a few left the potential's cell as it was.", "In our tests the cohesive energies of 22 transition metals missed by 0.4 eV per atom on average, and a compound carries its elements' errors in proportion.", "The states at the Fermi level are averaged over about 0.1 eV.", "The formation energy is relative to fcc Rh and fcc Ir."], "structure": {"cell": {"a": 2.697, "c": 11.456}, "sites": [["Rh", "4e", 0, 0, 0.3351], ["Ir", "2a", 0, 0, 0]], "relaxed_in": "r²SCAN", "before_relaxation": {"source": "a calculated one from the Alexandria database", "space_group": "I4/mmm", "cell": {"a": 2.723, "c": 11.569}, "sites": [["Rh", "4e", 0, 0, 0.3353], ["Ir", "2a", 0, 0, 0]]}}, "values": {"formation_energy_eV_per_atom": -0.018, "energy_above_hull_meV_per_atom": 7, "cohesive_energy_eV_per_atom": 6.02, "band_gap_eV": 0.0, "states_at_fermi_level_per_eV_per_atom": 1.05, "unenhanced_sommerfeld_coefficient_mJ_per_K2_per_mol_of_atoms": 2.48, "density_g_per_cm3": 15.87, "volume_Å3_per_atom": 13.88, "magnetic_order": "none", "formation_energy_with_spin_orbit_eV_per_atom": -0.028, "band_gap_with_spin_orbit_eV": 0.0, "states_at_fermi_level_with_spin_orbit_per_eV_per_atom": 1.04, "dimensions_of_bonding": 3, "is_polar": false, "nearest_neighbours_Å": {"Rh–Ir": 2.68}, "neighbours": {"Rh": "4 Ir at 2.68 Å and 8 Rh (4 at 2.70 and 4 at 2.73 Å) [cuboctahedron]", "Ir": "8 Rh at 2.68 Å and 4 Ir at 2.70 Å [cuboctahedron]"}, "lowest_mixture_of_other_formulas": [{"formula": "Rh3Ir2", "space_group": "C2/m", "share_of_atoms": 0.667, "formation_energy_eV_per_atom": -0.026, "structure_is_from": "our own calculations"}, {"formula": "Rh4Ir", "space_group": "I4/m", "share_of_atoms": 0.333, "formation_energy_eV_per_atom": -0.018, "structure_is_from": "Alexandria"}], "energy_above_that_mixture_meV_per_atom": 5}, "notes_on_the_results": {"notes": ["The crystal lies 7 meV per atom above another structure of this formula, one from Alexandria in space group Immm. That structure has a formation energy of −0.025 eV per atom and 13.9 Å³ per atom, and is listed with 3 atoms in its primitive cell. On its own mesh of k-points, that structure's gap is zero in r²SCAN.", "No lower state came from starting with parallel or opposed spins."]}, "run_times": {"relaxation_and_ground_state": ["The learned potential PET-MAD, first guess at the structure, which DFT may not use (3 atoms): 13 s on 4 vCPUs (AMD EPYC).", "r²SCAN single point, 15 runs: from 6 s (3 atoms, 800 k-points, light settings) to 13 s (6 atoms, 400 k-points, spin-polarised, light settings) on 4 vCPUs (AMD EPYC), summing to 2.2 min.", "r²SCAN relaxation (3 atoms, 1,125 k-points, 5 steps): 10 s on 4 vCPUs (AMD EPYC).", "r²SCAN relaxation (3 atoms, 5,400 k-points, 6 steps): 10 s on 16 vCPUs (AMD EPYC).", "r²SCAN single point with band energies (3 atoms, 1,125 k-points, bands at 387 k-points): 8 s on 4 vCPUs (AMD EPYC).", "r²SCAN single point with density of states (3 atoms, 3,087 k-points): 16 s on 4 vCPUs (AMD EPYC).", "r²SCAN+SOC single point with density of states (3 atoms, 3,087 k-points): 11 s on 16 vCPUs (AMD EPYC).", "Together these used 18 vCPU-minutes."]}}